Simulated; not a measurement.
{"formula": "Ba6Te5", "space_group": "C2/m", "property": "relaxed structure and formation energy", "method": {"name": "r²SCAN+rVV10", "program": "dft"}, "notes": ["A learned potential took the relaxation's first steps, and DFT finished it. No distortion of lower symmetry was looked for, except any that an order of spins or orbitals brings, so the crystal may be unstable against one.", "The values with spin–orbit coupling rest on a further run, with no atom moved and the spins started along c. All the others leave it out.", "The hull is built from a list of measured and predicted phases of these elements, in the same method. Most of those were relaxed by a learned potential and then loosely by DFT, which in a few left the potential's cell as it was.", "The states at the Fermi level are averaged over about 0.1 eV.", "A label such as Ba1 counts that element's sites, in the structure's order.", "The formation energy is relative to bcc Ba and trigonal Te.", "Our list of phases has no other structure of this formula, so none was compared."], "caution": "Some of these results are doubtful; see the notes after them.", "values": {"formation_energy_eV_per_atom": -1.88, "energy_above_hull_meV_per_atom": 42, "cohesive_energy_eV_per_atom": 4.23, "band_gap_eV": 0.0, "states_at_fermi_level_per_eV_per_atom": 0.47, "unenhanced_sommerfeld_coefficient_mJ_per_K2_per_mol_of_atoms": 1.12, "density_g_per_cm3": 4.78, "volume_Å3_per_atom": 46.15, "magnetic_order": "ferromagnetic", "kind_of_order_is_decided_in_this_method": false, "net_moment_μB_per_formula_unit": 0.88, "formation_energy_with_spin_orbit_eV_per_atom": -1.874, "band_gap_with_spin_orbit_eV": 0.0, "states_at_fermi_level_with_spin_orbit_per_eV_per_atom": 0.48, "dimensions_of_bonding": 3, "is_polar": false, "nearest_neighbours_Å": {"Ba–Te": 3.43}, "neighbours": {"Ba1": "5 Te (1 at 3.43 and 4 at 3.48 Å) [BaTe₅ square pyramid]", "Ba2": "5 Te (1 at 3.44, 2 at 3.48 and 2 at 3.49 Å) [BaTe₅ square pyramid]", "Te1": "6 Ba (2 at 3.43 and 4 at 3.49 Å)", "Te2": "6 Ba (2 at 3.44, 2 at 3.48 and 2 at 3.49 Å)", "Te3": "6 Ba at 3.48 Å"}, "lowest_mixture_of_other_formulas": [{"formula": "BaTe", "space_group": "Fm-3m", "share_of_atoms": 0.909, "formation_energy_eV_per_atom": -2.114, "structure_is_from": "the Materials Project"}, {"formula": "Ba", "share_of_atoms": 0.091}], "energy_above_that_mixture_meV_per_atom": 42}, "structure": {"cell": {"a": 8.535, "b": 14.782, "c": 8.534, "beta": 109.45}, "sites": [["Ba", "4i", 0.2459, 0, 0.7529], ["Ba", "8j", 0.2462, 0.1692, 0.247], ["Te", "2a", 0, 0, 0], ["Te", "4g", 0, 0.3342, 0], ["Te", "4h", 0, 0.1669, 0.5]], "relaxed_in": "r²SCAN+rVV10", "before_relaxation": {"source": "a calculated one from the Alexandria database", "space_group": "C2/m", "cell": {"a": 8.617, "b": 14.918, "c": 8.622, "beta": 109.47}, "sites": [["Ba", "4i", 0.246, 0, 0.7532], ["Ba", "8j", 0.2463, 0.1693, 0.2474], ["Te", "2a", 0, 0, 0], ["Te", "4g", 0, 0.334, 0], ["Te", "4h", 0, 0.1668, 0.5]]}}, "notes_on_the_results": {"notes": ["Through its 5 Te, each Ba shares edges with 8 Ba, and corners with 9 Ba (Ba–Te–Ba 92 to 180°).", "The relaxed crystal is itself among the listed phases, one from Alexandria.", "The magnetic order is undecided, since no order with opposed spins was tried. DFT often gives a metal weak moments that the real one lacks, so this one's may not be real."], "on_the_method": {"known_error": "On compounds with a large volume per atom in our tests, it missed measured formation enthalpies by 0.06 eV per atom and volumes by 1.7% on average. Its competing phases and elements may have used any of our builds. Put on one zero, their energies agreed within 0.13 meV per atom in nine of ten, but about one magnetic run in fifty ended in another state."}}, "run_times": {"relaxation_and_ground_state": ["The learned potential PET-MAD, first guess at the structure, which DFT may not use (11 atoms): 12 s on 4 vCPUs (AMD EPYC).", "r²SCAN+rVV10 single point (11 atoms, 3×3×3 k-mesh, spin-polarised): 23 s on 4 vCPUs (AMD EPYC).", "r²SCAN+rVV10 single point, 3 runs (11 atoms, 96 k-points, light settings): from 11 s to 14 s (spin-polarised) on 16 vCPUs (AMD EPYC), summing to 36 s.", "r²SCAN+rVV10 relaxation, 4 runs (11 atoms): from 20 s (192 k-points, 2 steps) to 33 s (192 k-points, spin-polarised, 2 steps) on 16 vCPUs (AMD EPYC), summing to 1.8 min.", "r²SCAN+rVV10 single point with band energies (11 atoms, 192 k-points, bands at 160 k-points, spin-polarised): 67 s on 16 vCPUs (AMD EPYC).", "r²SCAN+rVV10 single point with density of states (11 atoms, 36 k-points, 288-point k-mesh for the density of states, spin-polarised): 24 s on 16 vCPUs (AMD EPYC).", "r²SCAN+rVV10+SOC single point with density of states (11 atoms, 36 k-points, 288-point k-mesh for the density of states): 96 s on 16 vCPUs (AMD EPYC).", "Together these used 91 vCPU-minutes."]}}